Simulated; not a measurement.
{"material": "amorphous SiO₂/largely crystalline HfO₂ with an oxide layer of 50% In and 50% Sn", "family": "dipole layers between amorphous silica and largely crystalline hafnia", "design": {"dopant": "Sn", "codopant": "In", "share": 50}, "added_cations_1e14_per_cm2": {"In": 3.63, "Sn": 3.63}, "method": "Learned potentials made this structure. NEP89 quenched the two films, and PET-MAD relaxed them, and then, with every mass set to 25 u, melted the middle of the stack at 5000 K, held it at 3200 K for 4.5 ps, cooled it to 1400 K in 9 ps and then to 100 K, and relaxed it. r²SCAN at 500 eV (PAW, Γ point, dipole correction) then relaxed it for up to 12 steps, towards 0.12 eV/Å. Atoms tagged 0 stayed where the potentials put them, and those tagged 2 moved as one body. The undoped stacks' and crystalline oxides' values were calculated beforehand in the DFT code, with the same PAW files. A threshold shift is the vacuum step of a blank, which is the same stack with a layer of HfO₂, less this stack's.", "check_against_measurements": "This method missed its check: for six elements, differences between mean shifts were 0.32 V off, where 0.25 was allowed and predicting no change gives 0.44. That supports a large change's direction, and not its size. The other quantities are unchecked. No measured shift was compared for In. No measured shift was compared for Sn.", "limits": "There is no silicon channel, gate metal or fixed charge, and the layer was put at the interface by hand. The potentials have no explicit long-range electrostatics. PET-MAD's energies favour large dipoles more than r²SCAN's do, so it probably exaggerates differences between layers. The slab's free faces can set its gap. The melt's height is fixed by an assumed volume for each oxide, which the added thickness mostly repeats.", "note": "This is one small glass. Its step scatters from glass to glass by 0.6 to 1.2 V, depending on the layer, so only the mean of many is a prediction. A state's shares are as the DFT code divides it among the atoms, and another division would give other shares.", "zero_of_the_shifts": "The blank only adds HfO₂ to HfO₂, which should shift nothing, yet its vacuum step lies 0.26 ± 0.05 V from that of the stack with no layer, for an unknown cause. So the zero of these shifts is unsure by about that much, and those from the blank were mostly more negative than the measured ones. This layer's mean shift is negative from the blank and positive from the stack with no layer, so the calculation doesn't show which way it moves a threshold.", "threshold_shift_of_all_cells_V": {"mean": -0.106, "standard_error": 0.069, "cells": 125, "mean_from_the_stack_with_no_layer": 0.149}, "r2SCAN": {"vacuum_step_hafnia_less_silica_eV": -1.818, "slab_gap_eV": 3.032, "highest_filled_state_shares": {"Si": 0.0, "O": 0.94, "Hf": 0.06, "In": 0.0, "Sn": 0.0}, "lowest_empty_state_shares": {"Si": 0.01, "O": 0.57, "Hf": 0.08, "In": 0.23, "Sn": 0.11}, "threshold_shift_V": 0.657, "largest_force_left_eV_per_angstrom": 0.913, "dopants": {"In": {"effective_coordination_number": 4.56, "oxygen_bond_angstrom": 2.124, "share_of_its_oxygens_on_Si": 0.37, "share_of_its_oxygens_on_Hf": 0.68}, "Sn": {"effective_coordination_number": 5.27, "oxygen_bond_angstrom": 2.049, "share_of_its_oxygens_on_Si": 0.33, "share_of_its_oxygens_on_Hf": 0.71}}, "Si_O_Si_bridges": 42, "oxygens_on_one_Si": 13, "O_O_bonds": 0}, "structure_from_the_learned_potentials": {"cell_angstrom": [10.5, 10.5, 29.0], "elements": "Si Si O O Si O Si O Si Si O O O O O O Si O O Si O O Si O O O O O Si O O O O Si O O Si Si O O Si O Si Si O O Si Si O O O O O O Si O O O O O O O Si O O Si O Si Si O O Si O O O O O O Hf O Hf O O O Hf O O O O O O O Hf O O Hf O O O Hf O Hf Hf Hf Hf O Hf O Hf Hf O Hf O O O O O Hf O O Hf Hf O O Hf Hf O O O O O O O O O Hf Hf O O O Hf O Hf Hf O O In O Sn O In O In O O Sn O O O Sn Sn O O O O In", "tags": "0101000011100001110111100100111111100110000111000101011000111001111011102221111221112111112212221111212212212112212121122121211112111222112111121111111111111111111111", "positions_angstrom": [[4.026, 0.804, 5.996], [9.467, 3.637, 10.627], [7.85, 9.579, 5.15], [7.571, 6.947, 9.85], [6.425, 9.243, 5.908], [7.815, 1.216, 8.364], [9.622, 6.257, 5.826], [5.628, 2.714, 8.644], [1.606, 8.086, 9.652], [1.285, 1.707, 11.049], [2.911, 5.289, 12.292], [0.784, 2.546, 5.305], [5.471, 4.987, 5.357], [0.204, 5.222, 5.125], [9.85, 6.064, 7.444], [1.854, 9.495, 8.864], [6.97, 2.129, 9.424], [1.2, 6.653, 8.932], [6.724, 6.075, 7.418], [6.338, 6.449, 8.942], [10.329, 4.397, 9.498], [3.401, 4.0, 9.904], [1.325, 0.827, 16.39], [9.876, 7.841, 5.478], [8.093, 5.905, 5.316], [2.993, 7.67, 10.344], [2.8, 4.302, 5.245], [1.184, 4.244, 7.318], [8.78, 5.932, 12.705], [6.541, 1.13, 10.618], [4.98, 7.385, 11.863], [1.966, 1.586, 9.545], [5.526, 0.32, 12.897], [4.696, 4.035, 8.945], [5.719, 5.11, 9.589], [3.598, 0.368, 7.53], [8.024, 10.09, 8.274], [3.279, 3.909, 11.541], [3.174, 3.466, 15.178], [4.524, 2.376, 5.84], [1.084, 0.961, 5.609], [5.212, 10.276, 5.524], [9.383, 9.387, 5.72], [8.016, 8.206, 10.788], [10.239, 2.235, 10.951], [1.401, 0.287, 11.788], [1.238, 4.073, 5.706], [2.177, 0.593, 8.318], [4.113, 4.438, 7.497], [5.305, 0.239, 15.854], [6.049, 7.687, 5.509], [4.698, 3.282, 11.983], [2.629, 0.649, 5.128], [8.416, 9.363, 9.685], [5.942, 10.375, 11.414], [6.734, 9.429, 7.51], [9.28, 9.691, 7.325], [1.032, 0.646, 7.196], [7.973, 3.258, 10.059], [2.094, 2.843, 11.84], [4.729, 9.714, 10.57], [10.432, 10.447, 5.027], [4.257, 4.004, 5.94], [7.031, 9.154, 11.715], [9.432, 4.662, 11.893], [4.51, 8.097, 10.479], [0.685, 8.415, 10.972], [0.467, 5.274, 8.338], [1.11, 9.268, 12.31], [7.271, 5.549, 13.002], [10.476, 9.341, 13.43], [6.55, 6.152, 5.823], [5.45, 9.807, 23.161], [7.916, 8.388, 21.818], [2.9, 9.931, 23.274], [9.913, 7.558, 16.651], [2.568, 0.502, 15.123], [0.04, 1.124, 21.157], [2.859, 5.102, 16.107], [10.423, 9.958, 23.317], [9.752, 1.384, 22.964], [4.38, 0.118, 19.023], [0.226, 8.26, 21.346], [7.587, 6.519, 19.89], [9.519, 4.721, 22.831], [5.388, 2.385, 17.306], [0.498, 1.066, 17.983], [9.33, 5.43, 18.218], [4.866, 5.782, 14.428], [0.126, 4.824, 21.103], [3.011, 6.588, 23.202], [7.94, 4.536, 21.647], [5.879, 1.589, 19.152], [0.515, 3.047, 23.111], [8.385, 6.414, 23.292], [6.671, 9.992, 21.591], [6.488, 4.25, 18.594], [0.284, 1.69, 15.473], [5.392, 4.948, 21.148], [9.45, 5.615, 16.168], [5.48, 1.332, 21.355], [4.361, 8.478, 18.921], [4.155, 8.27, 22.712], [1.845, 3.043, 21.585], [9.341, 1.145, 19.15], [2.668, 8.297, 21.298], [1.556, 9.994, 21.668], [7.29, 8.182, 14.963], [4.207, 1.084, 22.965], [2.629, 1.275, 19.11], [4.088, 6.642, 19.51], [9.577, 8.063, 22.869], [0.325, 6.474, 23.173], [5.311, 8.488, 20.938], [2.745, 4.835, 21.358], [1.615, 2.966, 19.638], [5.732, 1.774, 23.973], [4.51, 4.786, 19.129], [9.561, 9.378, 18.865], [8.602, 2.994, 23.673], [6.881, 6.362, 21.775], [0.758, 4.688, 18.723], [7.99, 0.904, 22.243], [8.088, 1.227, 17.601], [4.274, 4.971, 22.866], [6.463, 3.94, 16.518], [2.872, 8.354, 17.566], [0.939, 9.67, 16.44], [2.741, 4.691, 18.119], [3.431, 3.048, 23.036], [1.748, 9.923, 19.577], [0.791, 4.86, 16.604], [2.654, 1.616, 17.165], [5.503, 6.8, 23.149], [2.685, 1.179, 21.444], [1.638, 6.498, 21.604], [8.207, 4.368, 19.566], [7.079, 10.265, 19.609], [5.963, 4.327, 23.653], [4.202, 2.73, 19.578], [6.265, 9.894, 14.459], [2.48, 6.776, 15.004], [0.825, 8.484, 18.266], [6.792, 2.841, 22.733], [7.6, 2.379, 20.038], [2.452, 8.626, 13.066], [9.359, 8.527, 14.834], [1.083, 6.688, 19.281], [5.841, 7.018, 15.84], [5.97, 8.088, 17.709], [7.791, 8.326, 18.879], [8.873, 7.383, 11.913], [2.685, 8.91, 15.362], [5.856, 2.948, 14.873], [9.527, 6.238, 14.161], [3.594, 6.904, 13.215], [7.362, 5.793, 16.252], [5.239, 7.621, 9.107], [4.695, 8.377, 14.784], [4.138, 1.812, 15.675], [8.886, 1.635, 15.85], [8.439, 3.57, 15.942], [8.188, 0.118, 14.822], [4.845, 5.376, 16.938], [9.736, 3.171, 19.01], [5.802, 4.27, 13.262]]}, "structure_after_r2SCAN": {"cell_angstrom": [10.5, 10.5, 29.0], "elements": "Si Si O O Si O Si O Si Si O O O O O O Si O O Si O O Si O O O O O Si O O O O Si O O Si Si O O Si O Si Si O O Si Si O O O O O O Si O O O O O O O Si O O Si O Si Si O O Si O O O O O O Hf O Hf O O O Hf O O O O O O O Hf O O Hf O O O Hf O Hf Hf Hf Hf O Hf O Hf Hf O Hf O O O O O Hf O O Hf Hf O O Hf Hf O O O O O O O O O Hf Hf O O O Hf O Hf Hf O O In O Sn O In O In O O Sn O O O Sn Sn O O O O In", "tags": "0101000011100001110111100100111111100110000111000101011000111001111011102221111221112111112212221111212212212112212121122121211112111222112111121111111111111111111111", "positions_angstrom": [[4.026, 0.804, 5.996], [9.445, 3.629, 10.592], [7.85, 9.579, 5.15], [7.372, 7.075, 9.827], [6.425, 9.243, 5.908], [7.815, 1.216, 8.364], [9.622, 6.257, 5.826], [5.628, 2.714, 8.644], [1.57, 8.09, 9.598], [1.22, 1.68, 11.015], [2.805, 5.273, 12.128], [0.784, 2.546, 5.305], [5.471, 4.987, 5.357], [0.204, 5.222, 5.125], [9.85, 6.064, 7.444], [1.859, 9.49, 8.827], [6.965, 2.13, 9.412], [1.234, 6.639, 8.897], [6.724, 6.075, 7.418], [6.224, 6.456, 8.896], [10.323, 4.401, 9.492], [3.334, 3.935, 9.831], [1.122, 0.709, 15.88], [9.876, 7.841, 5.478], [8.093, 5.905, 5.316], [2.929, 7.739, 10.379], [2.8, 4.302, 5.245], [1.184, 4.244, 7.318], [8.772, 5.941, 12.619], [6.54, 1.164, 10.636], [4.974, 7.361, 11.715], [1.943, 1.58, 9.538], [5.4, 0.284, 12.837], [4.671, 4.014, 8.938], [5.662, 5.114, 9.599], [3.598, 0.368, 7.53], [8.024, 10.09, 8.274], [3.192, 3.858, 11.461], [3.064, 3.349, 14.9], [4.524, 2.376, 5.84], [1.084, 0.961, 5.609], [5.212, 10.276, 5.524], [9.383, 9.387, 5.72], [7.956, 8.248, 10.774], [10.178, 2.21, 10.9], [1.315, 0.249, 11.713], [1.238, 4.073, 5.706], [2.177, 0.593, 8.318], [4.113, 4.438, 7.497], [5.162, 0.145, 15.745], [6.049, 7.687, 5.509], [4.615, 3.227, 11.881], [2.629, 0.649, 5.128], [8.401, 9.402, 9.699], [5.914, 10.385, 11.372], [6.734, 9.429, 7.51], [9.28, 9.691, 7.325], [1.032, 0.646, 7.196], [7.945, 3.284, 10.032], [2.02, 2.808, 11.821], [4.803, 9.684, 10.43], [10.432, 10.447, 5.027], [4.257, 4.004, 5.94], [7.025, 9.204, 11.75], [9.418, 4.643, 11.86], [4.469, 8.093, 10.352], [0.582, 8.396, 10.86], [0.467, 5.274, 8.338], [1.001, 9.235, 12.202], [7.281, 5.529, 12.989], [10.333, 9.288, 13.272], [6.55, 6.152, 5.823], [5.389, 9.798, 22.795], [7.855, 8.379, 21.452], [2.839, 9.922, 22.908], [9.606, 7.565, 16.646], [2.507, 0.396, 14.799], [-0.076, 1.109, 20.789], [2.81, 5.005, 15.814], [10.362, 9.95, 22.951], [9.691, 1.376, 22.598], [4.43, 0.109, 18.702], [0.166, 8.249, 20.977], [7.51, 6.489, 19.51], [9.458, 4.713, 22.465], [4.97, 2.452, 17.048], [-0.276, 1.037, 17.223], [9.288, 5.35, 17.95], [4.774, 5.685, 14.157], [0.091, 4.803, 20.752], [2.95, 6.58, 22.836], [7.879, 4.527, 21.281], [5.869, 1.65, 18.805], [0.454, 3.038, 22.745], [8.324, 6.405, 22.926], [6.61, 9.984, 21.225], [6.387, 4.043, 18.349], [0.201, 1.511, 14.793], [5.335, 4.953, 20.794], [9.361, 5.522, 15.916], [5.418, 1.323, 20.989], [4.4, 8.443, 18.584], [4.094, 8.262, 22.346], [1.784, 3.034, 21.219], [9.065, 1.114, 18.88], [2.607, 8.289, 20.932], [1.495, 9.985, 21.302], [7.241, 8.099, 14.785], [4.146, 1.076, 22.599], [2.768, 1.288, 18.811], [4.043, 6.625, 19.141], [9.516, 8.054, 22.503], [0.264, 6.465, 22.807], [5.257, 8.49, 20.568], [2.684, 4.827, 20.991], [1.524, 2.856, 19.27], [5.671, 1.766, 23.607], [4.436, 4.749, 18.778], [9.518, 9.44, 18.647], [8.541, 2.985, 23.307], [6.82, 6.354, 21.408], [0.687, 4.622, 18.431], [7.93, 0.895, 21.877], [7.607, 1.741, 17.333], [4.213, 4.963, 22.5], [6.492, 3.696, 16.297], [2.791, 8.412, 17.349], [0.793, 9.558, 16.095], [2.659, 4.636, 17.824], [3.37, 3.04, 22.669], [1.622, 10.059, 19.195], [0.725, 4.821, 16.325], [2.246, 1.429, 16.894], [5.442, 6.792, 22.782], [2.624, 1.171, 21.077], [1.577, 6.489, 21.238], [8.128, 4.327, 19.257], [7.142, 10.322, 19.223], [5.902, 4.318, 23.287], [4.14, 2.753, 19.376], [6.196, 9.834, 14.368], [2.434, 6.712, 14.815], [0.753, 8.478, 18.035], [6.731, 2.832, 22.367], [7.527, 2.376, 19.879], [2.338, 8.574, 12.944], [9.302, 8.605, 14.802], [1.025, 6.663, 18.976], [5.816, 6.857, 15.53], [5.949, 8.016, 17.369], [7.868, 8.221, 18.349], [8.834, 7.35, 11.795], [2.682, 8.828, 15.181], [5.828, 2.821, 14.641], [9.556, 6.292, 14.034], [3.53, 6.881, 13.0], [7.272, 5.611, 16.038], [5.04, 7.554, 8.934], [4.662, 8.282, 14.559], [4.002, 1.708, 15.406], [8.945, 1.632, 15.681], [8.503, 3.56, 15.596], [8.096, 0.041, 14.856], [4.808, 5.25, 16.647], [9.645, 3.104, 18.783], [5.828, 4.204, 13.058]]}, "run_times": ["melt and quench of 2 cells with the learned potential PET-MAD, 64 runs (166 atoms): 2,500 to 6,075 s each on 4 vCPUs (AMD EPYC, Intel Xeon).", "r²SCAN relaxation, 127 runs (166 atoms): 131 to 1,155 s each on 16 vCPUs (AMD EPYC, Intel Xeon).", "HSE06 single point, 4 runs (166 atoms): 437 to 1,219 s each on 16 vCPUs (AMD EPYC, Intel Xeon)."]}